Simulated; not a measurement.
{"material": "amorphous Ge₂₃Sb₂₀S₃₈Te₁₉", "nominal_atomic_percent": {"Ge": 23.0, "S": 38.0, "Sb": 20.0, "Te": 19.0}, "how_its_cells_were_made": "A learned potential (a NEP) cooled 6 melts of about 100 atoms (starting temperature 1200 K) at 0.7 K/ps, under 0.3 GPa, and another, PET-MAD, annealed them. VASP, in r²SCAN+rVV10 without spin, then relaxed each glass's atoms and volume at 0 K. The melts were cooled under a load, which was chosen to bring six trial glasses near their measured densities. So fast a quench leaves more disorder than a real glass has, and the composition may really crystallise or unmix.", "cell": "Number 2 of 6. One cell's values scatter about the glass's.", "atoms_in_the_cell": {"Ge": 23, "S": 38, "Sb": 20, "Te": 19}, "structure": {"method": "A learned potential's quench, last relaxed in r²SCAN+rVV10 by our DFT code.", "cubic_cell_side_angstrom": 14.317, "positions_angstrom": {"Ge": [[6.67, 12.48, 0.23], [9.32, 6.04, 4.77], [11.3, 1.58, 12.52], [9.75, 7.42, 8.57], [11.93, 12.96, 8.57], [5.98, 6.55, 10.17], [7.7, 2.47, 6.65], [11.32, 4.62, 0.41], [12.9, 13.12, 11.41], [6.69, 5.86, 7.16], [0.94, 4.54, 6.74], [1.54, 7.32, 4.23], [13.86, 10.69, 3.96], [0.51, 1.27, 5.59], [7.08, 1.65, 8.95], [1.44, 9.15, 11.27], [8.19, 5.5, 2.62], [2.64, 3.96, 2.93], [8.51, 13.23, 5.86], [3.2, 9.02, 3.62], [1.89, 11.59, 10.98], [12.37, 13.26, 4.95], [1.97, 6.83, 13.29]], "S": [[11.46, 13.7, 13.0], [1.87, 13.91, 5.46], [4.53, 9.13, 5.34], [13.17, 0.19, 9.69], [13.34, 5.01, 5.78], [7.7, 7.25, 5.74], [1.81, 12.7, 9.05], [7.46, 0.88, 5.1], [14.26, 5.65, 12.22], [1.89, 10.88, 3.39], [14.06, 8.68, 9.84], [5.99, 6.06, 2.77], [4.78, 12.55, 6.83], [0.47, 12.61, 12.45], [9.89, 8.35, 10.69], [12.62, 0.94, 5.97], [0.97, 5.9, 8.48], [0.48, 8.43, 5.8], [3.05, 7.63, 11.33], [11.09, 7.49, 4.91], [10.25, 1.91, 10.6], [12.64, 9.79, 2.2], [2.09, 2.98, 11.15], [13.44, 2.23, 12.67], [4.89, 6.72, 8.03], [8.04, 5.62, 8.94], [3.82, 9.76, 8.95], [10.24, 13.33, 4.22], [13.51, 12.91, 3.1], [7.84, 13.85, 9.07], [1.16, 2.44, 7.4], [11.95, 11.45, 10.25], [6.06, 3.95, 6.19], [0.65, 8.83, 13.35], [5.24, 4.32, 10.91], [7.9, 3.3, 2.9], [11.46, 4.39, 2.78], [8.27, 13.55, 1.5]], "Sb": [[12.62, 7.44, 11.49], [9.0, 10.65, 11.0], [3.54, 3.77, 9.28], [5.66, 2.03, 1.18], [13.3, 6.95, 7.36], [5.07, 4.95, 0.78], [5.67, 11.32, 9.4], [7.95, 3.03, 11.11], [2.76, 11.16, 7.25], [10.15, 2.45, 3.38], [11.92, 7.51, 2.55], [14.07, 3.65, 10.73], [4.05, 0.63, 11.89], [10.12, 12.01, 1.9], [6.35, 11.16, 5.4], [9.28, 6.56, 0.49], [7.33, 9.74, 0.46], [2.74, 11.24, 0.84], [2.37, 0.16, 2.89], [9.86, 0.17, 7.81]], "Te": [[6.8, 0.79, 12.6], [7.58, 10.0, 7.77], [4.55, 1.18, 8.59], [0.23, 6.38, 2.21], [12.95, 11.42, 6.68], [4.8, 12.52, 2.28], [4.12, 8.77, 1.15], [4.09, 12.11, 12.41], [4.32, 1.97, 3.84], [2.98, 5.35, 5.28], [9.78, 2.43, 0.11], [6.49, 9.55, 11.55], [9.96, 10.24, 13.67], [9.99, 3.81, 6.14], [11.48, 5.56, 9.69], [0.38, 2.48, 3.29], [3.03, 1.65, 0.16], [7.09, 5.72, 13.28], [8.59, 9.91, 3.05]]}}, "density": {"method": "The volume that VASP's r²SCAN+rVV10 gave after the learned potential's quench.", "known_error": "It was about 4% under the measured density in 32 chalcogenide glasses and films.", "g_per_cm3": 4.38}, "thermal_conductivity": {"method": "Calculated by the harmonic theory of Allen and Feldman, in r²SCAN+rVV10 without spin, by our plane-wave PAW DFT code. That relaxed the cell's atoms again at its volume, to 0.003 eV/Å, and found its force constants by perturbation theory, at 300 eV and Γ. They were interpolated to 4×4×4 wavevectors, with the long-ranged forces of the Born charges. A mode's diffusivity sums its couplings to the others by the heat flux, and we gave that sum's delta function a Gaussian's standard deviation of 0.45 meV, which is four spacings of the lower half of the modes. The modes have Bose–Einstein statistics, and the structure is frozen at every temperature. Anharmonicity, the long free paths of sound waves, any electrons' heat and a film's interfaces are left out.", "known_error": "It usually reads low, and it failed its check on changes. For about 35 chalcogenide glasses and films at room temperature, it gave a median of about 0.75 of the measured value, and 0.6 to 1.15 for eight in ten. Most bulk selenides read about 0.7, as did Ge₂Sb₂Te₅, the best-measured film, while one laboratory's films and two Te-rich glasses mostly read high. It followed the changes among bulk Ge–Ga–Se glasses, but among like tellurides it did worse than assuming none. Other temperatures are unchecked, and many such glasses soften or crystallise below 600 K.", "at_300_k_w_per_m_k": 0.163, "along_x_y_and_z_at_300_k_w_per_m_k": [0.17, 0.158, 0.16], "by_temperature_w_per_m_k": {"100 K": 0.144, "150 K": 0.154, "200 K": 0.159, "250 K": 0.161, "300 K": 0.163, "400 K": 0.164, "500 K": 0.165, "600 K": 0.165}}, "dielectric_response": {"method": "Perturbation theory in r²SCAN+rVV10 by our DFT code, on one shifted k-point, with the ions' part from the harmonic modes at Γ. One soft mode can dominate that part in a cell.", "known_error": "These weren't checked against measurements, and defect levels in a quenched cell's gap can inflate them. In 99 chalcogenide cells the electronic constant was a median 6% above that of a method in VASP, and the static one 9%. In this cell, the program warned that the k-points may be too few for this response.", "electronic_dielectric_constant": 10.8, "static_dielectric_constant": 22.9, "mean_born_charges_e": {"Ge": 2.29, "S": -2.13, "Sb": 2.85, "Te": -1.51}}, "run_times": ["r²SCAN+rVV10 relaxation, perturbation theory with a field and Allen–Feldman sums in our DFT code (100 atoms): 800 s on 16 vCPUs (AMD EPYC)."]}